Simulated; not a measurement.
{"formula": "Sr2Zr2Sb2OF2", "space_group": "I4/mmm", "property": "magnetic ground state among collinear orders", "method": {"name": "r²SCAN", "program": "dft", "known_error": "On oxides and halides that come out as metals without a U in our tests, it told rightly whether a magnet has a net moment or is an antiferromagnet in 25 of 44, and gave moments to 32 of 38 that have no magnetic order. Its competing phases and elements may have used any of our builds. Put on one zero, their energies agreed within 0.13 meV per atom in nine of ten, but about one magnetic run in fifty ended in another state."}, "notes": ["The moments are spins alone, and a site's is that within a sphere whose radius is about 0.4 of its atom's shortest bond.", "The values with spin–orbit coupling rest on a further run, with no atom moved and the spins started along c. All the others leave it out.", "Without a U, r²SCAN can turn an insulating oxide or halide with moments into a metal."], "caution": "Some of these results are doubtful; see the notes after them.", "values": {"magnetic_order": "antiferromagnetic", "kind_of_order_is_decided_in_this_method": true, "net_moment_μB_per_formula_unit": 0.0, "site_moments_μB": {"Zr": [0.18, -0.18, 0.0]}, "with_spin_orbit": {"sizes_of_spin_moments_μB": {"Zr": {"from": 0.0, "to": 0.18}}}, "without_it_on_the_same_k_points": {"sizes_of_spin_moments_μB": {"Zr": {"from": 0.0, "to": 0.18}}}, "list_of_orders": [{"order": "the ground state's order (spins opposed in half of the Zr–Zr pairs at 4.35 Å)", "energy_meV_per_magnetic_atom": -14.0}, {"order": "no moments", "energy_meV_per_magnetic_atom": 0}]}, "structure": {"cell": {"a": 4.353, "c": 20.488}, "sites": [["Sr", "4e", 0, 0, 0.188], ["Zr", "4c", 0, 0.5, 0], ["Sb", "4e", 0, 0, 0.3973], ["O", "2a", 0, 0, 0], ["F", "4d", 0, 0.5, 0.25]], "relaxed_in": "r²SCAN", "starting_structure": "a calculated one from the Open Quantum Materials Database"}, "ground_state": {"method": "r²SCAN", "program": "dft", "energy_above_hull_meV_per_atom": 6}, "notes_on_the_results": {"notes": ["By their coarse meshes of k-points, the list's energies can be several meV off.", "Spins are opposed in half of the Zr–Zr pairs at 4.35 Å and in all at 6.16 Å. The spins form alternating (101) layers, 4.3 Å apart. The pairs that O bridges at over 140° are Zr–O–Zr at 4.35 Å (180°), all opposed. Only some starts reach its moments, and DFT often gives such a metal moments that the real one lacks, so this one's may not be real.", "This is the lowest state found from eight collinear starts. The list's distances and energies, per magnetic atom, are from rougher runs with fewer k-points, on the structure relaxed from parallel spins. With the two compared states relaxed and with the full k-points, this state lies 7.3 meV per magnetic atom below the state without moments. The atoms that count as magnetic here are half of the Zr.", "In its magnetic order, a distortion strains the crystal by up to 0.4%, which is averaged out in the structure that is given."]}}